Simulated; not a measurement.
{"reaction": "GeMe2(OMe)2 → GeMe2(OMe) + OMe", "what": "Loss of OMe from dimethoxydimethylgermane as a radical, in the gas", "ligands": {"Me": "methyl", "OMe": "methoxo"}, "about": "Each species is calculated as one uncharged molecule in vacuum, in its lowest form found, whatever its form in a real solid, liquid or vapour. Molecules are chosen to fill series, and some have never been made.", "series": ["Loss of OMe from MMe2(OMe)2 as a radical, in the gas", "Loss of X from GeMe2X2 as a radical, in the gas", "Loss of OMe from Ge(OMe)ₙMe₄₋ₙ as a radical, in the gas"], "method": {"program": "The DFT code, in Gaussian basis sets, with all electrons and scalar relativity (X2C).", "structures": "Shapes, conformers and spins were searched with the learned potential OrbMol-v2. The lowest few of each spin were then relaxed in PBE0-D3(BJ), which also gave the harmonic vibrations. That used x2c-TZVPPall on C and H, and the energies' basis on other atoms.", "energies": "Single points on those structures, each with a search for lower electronic states, in x2c-TZVPPall (quadruple zeta from K on) with added diffuse functions, and with no counterpoise correction. Open shells are unrestricted, and so is a singlet where that lowers it. Each species has the spin that is lowest in ωB97M-V, which is the main method. ωB97M(2) is a double hybrid.", "CCSD(T)": "On restricted Hartree–Fock orbitals, in x2c-TZVPPall, plus MP2's change on going to x2c-QZVPPall with added diffuse functions. Hf to Hg instead have cc-pwCVTZ-PP and cc-pwCVQZ-PP, with core potentials. The valence is correlated, with any shells just under it, and the rest is frozen. It isn't extrapolated to a complete basis.", "thermal_terms": "An ideal gas at 1 bar, of rigid rotors with PBE0-D3(BJ)'s unscaled harmonic vibrations. The entropy of modes under about 100 cm⁻¹ is damped by Grimme's formula. Only one conformer counts, so entropies and free energies of floppy molecules are rough. All the methods share these terms, and the spin–orbit shift.", "charges_and_bond_orders": "Intrinsic charges and spin populations come from the DFT code's own form of intrinsic atomic orbitals, and bond orders are Wiberg–Mayer indices in similar orbitals.", "spin_orbit_coupling": "Only degenerate radicals' first-order lowering is counted, from their PBE0 orbitals, or for a free atom from the DFT code's built-in PBE atom."}, "check_against_measurements": "This reaction counts as unchecked, as the check had too few cases like it. On 36 measured main-group bond enthalpies (nearly all to H, halogens or alkyls, and none of them to Ga or In), ωB97M-V is off by a mean of 10 kJ/mol (3.1%), and passes the marks that were set beforehand.", "check_of_the_search": "Of 139 random reactions that were searched again, with 2.5 times the effort and other random starts, 0 of 263 species and 2 of 32 saddles came out over 4 kJ/mol lower. The largest fall in a barrier was 41 kJ/mol (13%). The reaction enthalpies moved by a mean of 0.1 kJ/mol (0.04%). That leaves out 1 whose repeat hadn't ended.", "products_less_reactants": {"enthalpy_at_298_K_kJ_per_mol": {"ωB97M-V": 388.1, "PBE0-D3(BJ)": 370.9, "r²SCAN-D4": 365.1, "ωB97M(2)": 400.8, "CCSD(T)": 405.2}, "agreement": "The 5 values agree on its sign. They span 40 kJ/mol, or 10% of ωB97M-V's.", "its_parts_kJ_per_mol": {"ωB97M-V electronic energy": 404.5, "spin–orbit shift": -0.8, "PBE0-D3(BJ) zero-point energy": -18.0, "heating to 298 K": 2.4}, "PBE0-D3(BJ)_entropy_at_298_K_J_per_mol_K": 181, "ωB97M-V_Gibbs_energy_at_1_bar_kJ_per_mol": {"298 K": 334, "500 K": 296, "700 K": 258}, "D3(BJ)_dispersion's_part_of_PBE0's_value_kJ_per_mol": 9.5}, "the_broken_bond_in_PBE0-D3(BJ)": {"ligand": "OMe", "distances_Å": {"Ge–O": 1.78}, "bond_order": 0.76, "relaxed_force_constant_N_per_m": 364, "ligand's_intrinsic_charge_e": -0.45, "ligand's_Bader_charge_e": -0.66, "electronic_energy_to_part_the_unrelaxed_fragments_kJ_per_mol": 398, "their_relaxation_afterwards_kJ_per_mol": {"the rest": -6, "the ligand": -5}}, "ceilings_on_the_rate": {"method": "A rough ceiling, as no path was searched: the equilibrium constant, times the rate at which the two products would rejoin if every collision of hard spheres 5 Å across did so, and at most kT/h. A barrier to rejoining, a change of spin or the need to line up makes the real rate lower, perhaps by powers of ten. It's the forward rate alone, in the high-pressure limit, so a small molecule at a reactor's pressure can be far slower, and a surface far faster. The rates aren't checked against measurements, and an error of 10 kJ/mol changes one 8-fold at 300 °C. The methods share their entropies, whose error can be tenfold too, and isn't in the spread.", "200 °C": {"log10_of_the_rate_per_s": {"ωB97M-V": -23.3, "PBE0-D3(BJ)": -21.4, "r²SCAN-D4": -20.8, "ωB97M(2)": -24.8, "CCSD(T)": -25.2}, "spread_across_methods_in_powers_of_ten": 4.4, "in_ωB97M-V": {"set_by": "the products' parting", "ΔH_kJ_per_mol": 387, "log10_of_the_prefactor_of_exp(−ΔH/RT)_per_s": 19.4}}, "300 °C": {"log10_of_the_rate_per_s": {"ωB97M-V": -15.9, "PBE0-D3(BJ)": -14.3, "r²SCAN-D4": -13.8, "ωB97M(2)": -17.0, "CCSD(T)": -17.4}, "spread_across_methods_in_powers_of_ten": 3.7, "in_ωB97M-V": {"set_by": "the products' parting", "ΔH_kJ_per_mol": 387, "log10_of_the_prefactor_of_exp(−ΔH/RT)_per_s": 19.4}}, "400 °C": {"log10_of_the_rate_per_s": {"ωB97M-V": -10.6, "PBE0-D3(BJ)": -9.3, "r²SCAN-D4": -8.8, "ωB97M(2)": -11.6, "CCSD(T)": -11.9}, "spread_across_methods_in_powers_of_ten": 3.1, "in_ωB97M-V": {"set_by": "the products' parting", "ΔH_kJ_per_mol": 386, "log10_of_the_prefactor_of_exp(−ΔH/RT)_per_s": 19.3}}}, "species": [{"species": "GeMe2(OMe)2", "name": "dimethoxydimethylgermane", "formula": "C4H12GeO2", "spin": "singlet", "starts_relaxed": {"by the learned potential": 32, "by DFT, until clearly higher": 1}, "in_PBE0-D3(BJ)": {"bonds_to_the_centre": [{"ligand": "Me", "count": 2, "distances_Å": {"Ge–C": 1.929}, "bond_order": 0.89, "relaxed_force_constant_N_per_m": 274, "ligand's_intrinsic_charge_e": -0.23}, {"ligand": "OMe", "count": 2, "distances_Å": {"Ge–O": 1.78}, "bond_order": 0.76, "relaxed_force_constant_N_per_m": 364, "ligand's_intrinsic_charge_e": -0.45}], "angles_degrees": {"C–Ge–C": [118], "C–Ge–O": [104, 112], "O–Ge–O": [107]}, "centre's_charge_e": {"intrinsic": 1.38, "Bader": 2.03}, "dipole_moment_D": 0.88, "highest_filled_level_eV": -7.59, "orbital_gap_eV": 7.32, "zero_point_energy_kJ_per_mol": 413.0, "entropy_at_298_K_J_per_mol_K": 448, "strongest_harmonic_infrared_bands_[cm⁻¹,km/mol]": [[625, 87], [636, 85], [1115, 194], [1125, 174], [2998, 142]], "atoms_Å": "Ge 0.000 0.000 0.000; C 1.388 1.235 -0.519; H 1.984 0.803 -1.323; H 2.037 1.453 0.328; H 0.941 2.161 -0.877; C 0.532 -1.745 0.626; H 1.174 -1.641 1.500; H -0.349 -2.320 0.909; H 1.074 -2.279 -0.154; C -2.209 -0.892 -1.369; O -1.045 -0.106 -1.437; H -2.849 -0.610 -0.524; H -2.776 -0.744 -2.290; H -1.981 -1.961 -1.281; C -1.607 1.906 1.154; O -1.000 0.648 1.322; H -2.206 1.957 0.238; H -0.870 2.718 1.125; H -2.268 2.083 2.005"}}, {"species": "GeMe2(OMe)", "name": "methoxodimethylgermanium", "formula": "C3H9GeO", "spin": "doublet", "⟨S²⟩_in_ωB97M-V": 0.752, "starts_relaxed": {"by the learned potential": 24, "by DFT, until clearly higher": 1}, "in_PBE0-D3(BJ)": {"bonds_to_the_centre": [{"ligand": "Me", "count": 1, "distances_Å": {"Ge–C": 1.967}, "bond_order": 0.92, "relaxed_force_constant_N_per_m": 225, "ligand's_intrinsic_charge_e": -0.23}, {"ligand": "Me", "count": 1, "distances_Å": {"Ge–C": 1.954}, "bond_order": 0.94, "relaxed_force_constant_N_per_m": 240, "ligand's_intrinsic_charge_e": -0.22}, {"ligand": "OMe", "count": 1, "distances_Å": {"Ge–O": 1.792}, "bond_order": 0.84, "relaxed_force_constant_N_per_m": 344, "ligand's_intrinsic_charge_e": -0.42}], "angles_degrees": {"C–Ge–C": [112], "C–Ge–O": [102, 108]}, "centre's_charge_e": {"intrinsic": 0.88, "Bader": 1.33}, "centre's_intrinsic_spin_population": 0.73, "dipole_moment_D": 1.32, "highest_filled_level_eV": -5.45, "orbital_gap_eV": 3.2, "zero_point_energy_kJ_per_mol": 299.6, "entropy_at_298_K_J_per_mol_K": 396, "strongest_harmonic_infrared_bands_[cm⁻¹,km/mol]": [[608, 75], [836, 40], [1122, 194], [2995, 84], [3050, 59]], "atoms_Å": "Ge 0.000 0.000 0.000; C -0.601 0.588 1.778; H 0.169 1.229 2.214; H -1.527 1.154 1.677; H -0.778 -0.263 2.435; C 0.348 1.502 -1.199; H -0.577 2.033 -1.420; H 1.051 2.181 -0.712; H 0.786 1.140 -2.128; C 1.866 -1.692 1.173; O 1.627 -0.730 0.179; H 2.911 -2.002 1.102; H 1.240 -2.583 1.046; H 1.698 -1.296 2.182"}}, {"species": "OMe", "name": "methoxyl radical", "formula": "CH3O", "smiles": "C[O]", "spin": "doublet", "⟨S²⟩_in_ωB97M-V": 0.754}], "run_times": ["search over shapes, conformers and spins, with the learned potential OrbMol-v2, 3 runs (5 to 19 atoms): 16 to 181 s each on 4 vCPUs (AMD EPYC).", "PBE0-D3(BJ) relaxations and vibrations, in the DFT code (19 atoms): 132 s on 8 vCPUs (AMD EPYC).", "single points in four functionals, with PBE0's charges and bond orders, in the DFT code (19 atoms): 97 s on 8 vCPUs (AMD EPYC).", "PBE0-D3(BJ) relaxations and vibrations, in the DFT code, 2 runs (5 to 14 atoms): 26 to 204 s each on 4 vCPUs (AMD EPYC).", "single points in four functionals, with PBE0's charges and bond orders, in the DFT code, 2 runs (5 to 14 atoms): 17 to 77 s each on 4 vCPUs (AMD EPYC).", "CCSD(T) in a triple-zeta basis, and MP2 in a quadruple-zeta one, in the DFT code, 2 runs (14 to 19 atoms): 392 to 430 s each on 16 vCPUs (AMD EPYC).", "CCSD(T) in a triple-zeta basis, and MP2 in a quadruple-zeta one, in the DFT code (5 atoms): 16 s on 4 vCPUs (AMD EPYC).", "PBE0-D3(BJ) single points of the two unrelaxed fragments, in the DFT code (14 atoms): 9 s on 4 vCPUs (AMD EPYC)."]}